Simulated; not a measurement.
{"formula": "Y2CuN", "space_group": "Cmcm", "property": "magnetic moments under pressure", "method": {"name": "r²SCAN, from cells of slightly less and more volume with the shape and atoms relaxed, at 0 K", "program": "dft", "known_error": "In our tests of r²SCAN on three strongly magnetic metals, the net moment's fall with pressure was within 12% of the measured one in two of them, but three times too small in YFe₂, and in 29 crystals whose d ln m/d ln V was 1 or more, another meta-GGA found no magnetic order in half, and typically differed by a factor of two in the rest."}, "caution": "The crystal's structure or ground state is in some doubt; see the notes after the results.", "values": {"log_moment_slope_with_log_volume": 5.22, "hydrostatic_bulk_modulus_GPa": 97.6}, "structure": {"cell": {"a": 3.509, "b": 16.967, "c": 4.822}, "sites": [["Y", "4c", 0, 0.0911, 0.25], ["Y", "4c", 0, 0.2939, 0.25], ["Cu", "4c", 0, 0.4639, 0.25], ["N", "4c", 0, 0.698, 0.25]], "relaxed_in": "r²SCAN", "starting_structure": "a guess, made by putting other elements into a known structure and scaling its cell"}, "ground_state": {"method": "r²SCAN", "program": "dft", "energy_above_hull_meV_per_atom": 112, "magnetic_order": "ferromagnetic", "kind_of_order_is_decided_in_this_method": false}, "notes_on_the_results": {"notes": ["With 2% less and more volume (steps of 0.02 in ln V), and the shape and atoms relaxed, in the same magnetic order, the pressure changes by +2.05 and −1.86 GPa, which is a bulk modulus of 97.6 GPa. Each 1% of volume changes a by 0.34%, b by 0.40% and c by 0.26%.", "The integral of the spin density's size, which is 0.10 μB per atom, changes by −9.75% when squeezed and by +11.14% when stretched, so d ln m/d ln V is 5.22. The net moment changes by −0.026 and +0.029 μB per formula unit.", "The remaining notes are on the crystal's structure and ground state.", "The magnetic order is undecided, since the lowest states are too close to rank with confidence. DFT often gives a metal weak moments that the real one lacks, so this one's may not be real."]}, "run_times": {"this_property": ["r²SCAN relaxation in a fixed cell, 6 runs (8 atoms, 640 k-points, spin-polarised): from 17 s (3 steps) to 35 s (4 steps) on 16 vCPUs, summing to 2.6 min."]}}